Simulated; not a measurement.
{"formula": "WMoTeSe2S", "space_group": "P3m1", "property": "electric field gradients and quadrupole couplings", "method": {"name": "r²SCAN+rVV10", "program": "dft", "known_error": "In our tests on 74 crystals, 83 quadrupole couplings of various elements lay typically 10% from the measured ones, and within 25% four times in five, though small ones can be far off."}, "notes": ["The gradients are for atoms at rest. Vzz is the tensor's principal value of largest size. A coupling is the size of eQVzz/h, for the isotope's tabulated quadrupole moment Q (Stone, IAEA, INDC(NDS)-0833, 2021). A site's number counts its element's sites in the structure's order.", "Spin–orbit coupling is left out, which can move the gradients at and beside W and Te. In our tests it moved some heavy elements' by next to nothing, and Bi's in Bi₂Se₃ by over half.", "We haven't compared a gradient at W1 and W2 with measurement, so the known error doesn't cover it."], "caution": "The crystal's structure or ground state is in some doubt; see the notes after the results.", "values": {"sites": {"W1": {"Vzz_1e21_V_per_m2": -18.1, "asymmetry": 0.0}, "W2": {"Vzz_1e21_V_per_m2": -9.12, "asymmetry": 0.0}, "Mo1": {"Vzz_1e21_V_per_m2": -9.41, "asymmetry": 0.0, "isotope": "95Mo", "quadrupole_coupling_size_MHz": 5.01, "highest_NQR_line_MHz": 1.5}, "Mo2": {"Vzz_1e21_V_per_m2": -7.44, "asymmetry": 0.0, "isotope": "95Mo", "quadrupole_coupling_size_MHz": 3.96, "highest_NQR_line_MHz": 1.19}, "Te1": {"Vzz_1e21_V_per_m2": -14.4, "asymmetry": 0.0}, "Te2": {"Vzz_1e21_V_per_m2": -14.5, "asymmetry": 0.0}, "Se1": {"Vzz_1e21_V_per_m2": -10.8, "asymmetry": 0.0}, "Se2": {"Vzz_1e21_V_per_m2": -10.7, "asymmetry": 0.0}, "Se3": {"Vzz_1e21_V_per_m2": -8.55, "asymmetry": 0.0}, "Se4": {"Vzz_1e21_V_per_m2": -8.85, "asymmetry": 0.0}, "S1": {"Vzz_1e21_V_per_m2": -5.98, "asymmetry": 0.0, "Vzz_axis": "along c", "isotope": "33S", "quadrupole_coupling_size_MHz": 10.0, "highest_NQR_line_MHz": 5.02}, "S2": {"Vzz_1e21_V_per_m2": -6.18, "asymmetry": 0.0, "Vzz_axis": "along c", "isotope": "33S", "quadrupole_coupling_size_MHz": 10.4, "highest_NQR_line_MHz": 5.19}}}, "structure": {"cell": {"a": 3.324, "c": 26.468}, "sites": [["W", "1a", 0, 0, 0], ["W", "1b", "1/3", "2/3", 0.2622], ["Mo", "1a", 0, 0, 0.5145], ["Mo", "1b", "1/3", "2/3", 0.7528], ["Te", "1a", 0, 0, 0.1908], ["Te", "1a", 0, 0, 0.3337], ["Se", "1a", 0, 0, 0.6905], ["Se", "1a", 0, 0, 0.8152], ["Se", "1b", "1/3", "2/3", 0.0626], ["Se", "1b", "1/3", "2/3", 0.9374], ["S", "1b", "1/3", "2/3", 0.4575], ["S", "1b", "1/3", "2/3", 0.5716]], "relaxed_in": "r²SCAN+rVV10", "starting_structure": "a calculated one from the Alexandria database"}, "ground_state": {"method": "r²SCAN+rVV10", "program": "dft", "energy_above_hull_meV_per_atom": 80, "magnetic_order": "none"}, "notes_on_the_results": {"notes": ["By Löwdin's projections, S1's p orbital along the axis of Vzz holds 1.56 electrons, and the two across it 1.40 each on average; S2's p orbital along the axis of Vzz holds 1.56 electrons, and the two across it 1.40 each on average. These counts move charge from anions to cations, so they compare only between sites with like neighbours, and to about 0.03 electron. In our tests an imbalance of under 0.2 electron followed the gradient poorly.", "At W1, W2, Mo1, Mo2, Te1, Te2, Se1, Se2, Se3 and Se4, a coarser mesh of k-points may change the gradient by up to a quarter, or by 0.04 × 10²¹ V/m² where it is small.", "The remaining notes are on the crystal's structure and ground state.", "Another structure of this formula, one from the Materials Project in space group P3m1 too but with its atoms arranged differently, lies 34 meV per atom below the crystal.", "The ground state's bands, in r²SCAN+rVV10, touch or overlap only slightly, and that functional can close a real gap."]}, "run_times": {"this_property": ["r²SCAN+rVV10 single point with electric field gradients, 2 runs (12 atoms): 16 s (441 k-points) and 23 s (900 k-points) on 16 vCPUs (AMD EPYC).", "r²SCAN+rVV10 single point (12 atoms, 441 k-points): 29 s on 16 vCPUs (Intel Xeon).", "Together these used 18 vCPU-minutes."]}}